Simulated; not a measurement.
{"material": "amorphous La₀.₉Ti₀.₁O₁.₅₅ on monolayer WSe₂", "family": "amorphous insulators on monolayer channels", "design": {"channel": "WSe2", "host": "La", "guest": "Ti", "share": 0.1, "nitrogen": 0}, "what": "one periodic stack of amorphous La₀.₉Ti₀.₁O₁.₅₅ and monolayer WSe₂, with two interfaces", "formula": "La38Ti4W12H8O69Se24", "method": "A stack is periodic, with one perfect trigonal prismatic sheet of 12 formula units between the two faces of a film of the insulator. The film was melted and quenched alone by the learned potential PET-MAD, with every mass set to 25 u, and four hydrogens on each face, which extra anions balance (two H₂O in an oxide). Restraints kept it within 21 Å, the anions apart, and each hydrogen on an anion near its face. That potential, with D3's dispersion, laid the sheet on the film and set the stack's height. Then r²SCAN+rVV10 relaxed its atoms for up to about eight steps at Γ, and r²SCAN at one other k-point lined up the sheet and the film's middle by the potentials at their atoms. The insulator's edges are medians over 6 cells of the glass alone, which PET-MAD quenched and r²SCAN relaxed. They are from PBE0 with 1/ε∞ of exact exchange, in one snapshot of PET-MAD's zero-point and 300 K vibrations. The sheet is cut from the 2H crystal, as r²SCAN+rVV10 relaxes that. Its edges are the free sheet's in HSE06, each moved as spin–orbit coupling moves r²SCAN's. The code is our DFT code, but for the crystal, the spin–orbit shifts and the glass's ε∞, which are VASP's.", "check_against_measurements": {"summary": "This method failed its check, against 20 barriers for holes by photoemission on MoS₂ and WS₂ of one or more layers. A change of insulator was 1.31 eV off (root mean square), where 0.5 was allowed and predicting no change gives 1.28. The values were 1.0 eV off, and the worst, one each of TiO₂ and ZnO, 2.5 eV. Three changes of channel on silica were 0.95 eV off, against 0.57. Six conduction edges by internal photoemission were from 0.4 eV too low to 1.4 eV too high. These figures are from before hydrogen was tethered to the anions in the melt. The channel's gap, which the barrier for electrons subtracts, is unchecked, as are the density, the permittivity and the bonds.", "properties": {}}, "caveats": ["The barriers rest on the dipoles of the film's faces, which the potential and the assumed amount of hydrogen set, and the standard errors leave that out. The potential feels no long-range field, and nothing keeps a film unpolarised. So a stack's barriers are for the film's middle, between faces whose own can differ by 2 eV. An insulator that is grown on a sheet may meet it quite differently, and its screening of the sheet's gap isn't included.", "A stack has a gap if r²SCAN gives it over 0.3 eV at its one k-point. The others are averaged in, and the mean is unsound if they are the majority.", "By our own rule, a cell is partly crystallised if its cations' strongest Bragg peak is over half a perfect crystal's. Glassy ones have 0.15 to 0.4 of it, and some lie between.", "The hybrid's gaps of these glasses can miss those of real films by about 2 eV either way. Silica's is 9.9 eV against a measured 8.9 (Afanas'ev and Stesmans, 2000).", "The quick quench leaves defects in some films, such as molecules of water, or silicon with under four anions."], "this_stack": {"electron_barrier_ev": 2.896, "hole_barrier_ev": 0.46, "r2scan_gap_at_one_k_point_ev": 1.452}, "mean_of_all_stacks": {"electron_barrier_ev": 3.051, "hole_barrier_ev": 0.302, "percent_with_a_gap": 100.0}, "partly_crystallised": false, "strongest_bragg_peak_of_the_cations": 0.352, "closest_pair_across_without_hydrogen": {"atoms": "Se–O", "angstrom": 2.9}, "hydrogens_on_no_anion": 0, "oxygens_with_two_or_more_hydrogens": 0, "quench_ps": 15.3, "structure_from_learned_potential": {"lattice_angstrom": [[11.424, 0.0, 0.0], [-5.712, 9.894, 0.0], [0.0, 0.0, 24.952]], "sites_fractional": [["W", 0.1579, 0.6719, 0.0569], ["Se", 0.8229, 0.3394, 0.9897], ["Se", 0.8225, 0.3377, 0.1235], ["W", 0.3211, 0.0045, 0.0565], ["Se", 0.9902, 0.6731, 0.9929], ["Se", 0.9897, 0.6704, 0.1236], ["W", 0.1559, 0.1721, 0.0569], ["Se", 0.8233, 0.8394, 0.9913], ["Se", 0.8206, 0.8388, 0.1242], ["W", 0.3227, 0.5052, 0.0556], ["Se", 0.9897, 0.1715, 0.9898], ["Se", 0.9893, 0.1728, 0.1233], ["W", 0.4884, 0.8378, 0.0555], ["Se", 0.1564, 0.5058, 0.9895], ["Se", 0.1563, 0.5041, 0.123], ["W", 0.4895, 0.3407, 0.056], ["Se", 0.1548, 0.0055, 0.9908], ["Se", 0.157, 0.0067, 0.1243], ["W", 0.6551, 0.6718, 0.0563], ["Se", 0.3217, 0.3374, 0.9895], ["Se", 0.3231, 0.3397, 0.123], ["W", 0.8236, 0.0064, 0.0565], ["Se", 0.4895, 0.6715, 0.9889], ["Se", 0.488, 0.6709, 0.1222], ["W", 0.6571, 0.1736, 0.0555], ["Se", 0.3216, 0.8386, 0.9893], ["Se", 0.3236, 0.8393, 0.1231], ["W", 0.8216, 0.5037, 0.0569], ["Se", 0.4883, 0.1726, 0.9901], ["Se", 0.4896, 0.1738, 0.1213], ["W", 0.9898, 0.8404, 0.0581], ["Se", 0.6576, 0.5068, 0.99], ["Se", 0.6556, 0.5056, 0.1231], ["W", 0.9892, 0.3385, 0.0561], ["Se", 0.6566, 0.0053, 0.989], ["Se", 0.6564, 0.0076, 0.1209], ["O", 0.7681, 0.5024, 0.8097], ["La", 0.7891, 0.1938, 0.7036], ["O", 0.6546, 0.4716, 0.5248], ["O", 0.4563, 0.1927, 0.5919], ["La", 0.9694, 0.2964, 0.5036], ["La", 0.3716, 0.3316, 0.5636], ["O", 0.5204, 0.7502, 0.6128], ["La", 0.8549, 0.5503, 0.7217], ["Ti", 0.0394, 0.8945, 0.2897], ["O", 0.2226, 0.9817, 0.2965], ["O", 0.5092, 0.8851, 0.5008], ["O", 0.3007, 0.4561, 0.7536], ["O", 0.0634, 0.3372, 0.4069], ["O", 0.9194, 0.2829, 0.5975], ["La", 0.2676, 0.3193, 0.435], ["La", 0.7075, 0.2987, 0.8512], ["O", 0.1589, 0.2659, 0.5177], ["O", 0.6498, 0.5549, 0.4135], ["O", 0.9271, 0.3057, 0.3049], ["O", 0.9919, 0.7704, 0.24], ["O", 0.6703, 0.6438, 0.7253], ["La", 0.6863, 0.9499, 0.565], ["O", 0.2154, 0.9077, 0.462], ["O", 0.7318, 0.6629, 0.3171], ["La", 0.6422, 0.3215, 0.4458], ["La", 0.6255, 0.6147, 0.8194], ["La", 0.1604, 0.9001, 0.7592], ["O", 0.9033, 0.7202, 0.4519], ["La", 0.7381, 0.6578, 0.6076], ["O", 0.4297, 0.6806, 0.8386], ["La", 0.4012, 0.0202, 0.5268], ["O", 0.5198, 0.8347, 0.2231], ["Ti", 0.8208, 0.7227, 0.3871], ["O", 0.3511, 0.8418, 0.765], ["O", 0.0062, 0.9902, 0.7763], ["O", 0.1391, 0.1968, 0.8558], ["La", 0.5592, 0.9361, 0.8099], ["O", 0.5401, 0.4656, 0.6272], ["O", 0.6442, 0.1876, 0.5119], ["La", 0.9274, 0.1077, 0.3607], ["O", 0.8937, 0.433, 0.456], ["La", 0.3265, 0.1267, 0.8647], ["O", 0.1111, 0.0937, 0.4074], ["O", 0.8403, 0.9001, 0.6214], ["O", 0.6244, 0.0753, 0.6231], ["O", 0.4441, 0.5153, 0.4932], ["O", 0.6979, 0.3932, 0.2561], ["La", 0.0019, 0.9531, 0.482], ["O", 0.8018, 0.8659, 0.3997], ["O", 0.4419, 0.9658, 0.3572], ["O", 0.9635, 0.4421, 0.8687], ["O", 0.2494, 0.2385, 0.6604], ["O", 0.1747, 0.6379, 0.2746], ["O", 0.284, 0.9713, 0.6765], ["La", 0.4344, 0.8768, 0.6682], ["Ti", 0.9165, 0.3845, 0.3889], ["La", 0.2128, 0.6001, 0.7733], ["O", 0.3135, 0.6742, 0.428], ["O", 0.0529, 0.5624, 0.3707], ["O", 0.3482, 0.4068, 0.3494], ["O", 0.703, 0.7417, 0.5228], ["La", 0.4295, 0.2086, 0.6858], ["O", 0.7426, 0.1722, 0.7951], ["La", 0.2991, 0.0486, 0.3863], ["La", 0.5341, 0.8615, 0.4047], ["O", 0.5129, 0.0794, 0.2398], ["La", 0.1047, 0.8343, 0.6179], ["O", 0.8908, 0.0616, 0.5172], ["O", 0.9887, 0.7786, 0.3495], ["La", 0.0854, 0.5049, 0.6255], ["O", 0.47, 0.7298, 0.3258], ["O", 0.6756, 0.321, 0.6869], ["La", 0.3558, 0.6582, 0.5343], ["O", 0.1174, 0.9983, 0.5641], ["La", 0.5577, 0.4438, 0.3248], ["O", 0.3977, 0.215, 0.4694], ["La", 0.1535, 0.2261, 0.7519], ["La", 0.4213, 0.553, 0.6742], ["La", 0.6993, 0.3094, 0.5912], ["O", 0.8994, 0.5823, 0.6159], ["La", 0.9701, 0.6596, 0.8659], ["La", 0.3508, 0.8552, 0.2721], ["La", 0.2514, 0.5513, 0.346], ["O", 0.2787, 0.4757, 0.6005], ["O", 0.9594, 0.1346, 0.6956], ["O", 0.7855, 0.4158, 0.3554], ["La", 0.0333, 0.1302, 0.6086], ["O", 0.5118, 0.2424, 0.3635], ["O", 0.9774, 0.7917, 0.6965], ["O", 0.8164, 0.7231, 0.8734], ["O", 0.6341, 0.949, 0.7215], ["O", 0.706, 0.9988, 0.3242], ["O", 0.7271, 0.8604, 0.813], ["O", 0.9812, 0.4382, 0.7105], ["O", 0.0504, 0.6706, 0.7824], ["O", 0.7842, 0.1981, 0.3992], ["O", 0.9388, 0.9794, 0.2883], ["O", 0.1155, 0.5406, 0.5265], ["O", 0.5019, 0.0928, 0.8572], ["La", 0.6566, 0.1796, 0.3144], ["La", 0.8157, 0.889, 0.7198], ["La", 0.947, 0.5773, 0.2875], ["O", 0.312, 0.1498, 0.7726], ["O", 0.2853, 0.8143, 0.582], ["La", 0.9295, 0.9541, 0.8611], ["Ti", 0.6262, 0.5872, 0.4855], ["O", 0.2688, 0.644, 0.6848], ["O", 0.5111, 0.3705, 0.8682], ["O", 0.118, 0.9052, 0.8578], ["La", 0.6841, 0.8252, 0.2774], ["La", 0.0932, 0.6685, 0.4551], ["H", 0.4938, 0.13, 0.2139], ["H", 0.9802, 0.3256, 0.2728], ["H", 0.6771, 0.3825, 0.2183], ["H", 0.555, 0.908, 0.1976], ["H", 0.408, 0.6651, 0.8762], ["H", 0.001, 0.4112, 0.896], ["H", 0.5194, 0.3979, 0.9053], ["H", 0.1558, 0.269, 0.88]]}, "structure_after_r2scan": {"lattice_angstrom": [[11.424, 0.0, 0.0], [-5.712, 9.894, 0.0], [0.0, 0.0, 24.952]], "sites_fractional": [["W", 0.099, 0.6914, 0.0596], ["Se", 0.7647, 0.3582, 0.9905], ["Se", 0.7652, 0.3572, 0.124], ["W", 0.2643, 0.0235, 0.0593], ["Se", 0.9334, 0.6924, 0.9929], ["Se", 0.9299, 0.6896, 0.1257], ["W", 0.0992, 0.1916, 0.0587], ["Se", 0.7653, 0.8579, 0.9914], ["Se", 0.7649, 0.8588, 0.1255], ["W", 0.2648, 0.5242, 0.0585], ["Se", 0.9331, 0.1914, 0.9909], ["Se", 0.9316, 0.1919, 0.125], ["W", 0.4324, 0.8582, 0.0583], ["Se", 0.0997, 0.5266, 0.9917], ["Se", 0.0975, 0.523, 0.1259], ["W", 0.4311, 0.359, 0.0586], ["Se", 0.0989, 0.0247, 0.992], ["Se", 0.0981, 0.0243, 0.1263], ["W", 0.5981, 0.6919, 0.0584], ["Se", 0.2649, 0.3582, 0.9913], ["Se", 0.265, 0.3582, 0.1259], ["W", 0.7654, 0.0251, 0.0578], ["Se", 0.4314, 0.6911, 0.9913], ["Se", 0.4307, 0.6907, 0.1252], ["W", 0.5985, 0.1912, 0.0571], ["Se", 0.2647, 0.8576, 0.9918], ["Se", 0.2666, 0.858, 0.1265], ["W", 0.7644, 0.5245, 0.0578], ["Se", 0.4301, 0.191, 0.9924], ["Se", 0.4331, 0.1921, 0.1251], ["W", 0.9319, 0.8581, 0.0589], ["Se", 0.5982, 0.5259, 0.9915], ["Se", 0.5988, 0.5254, 0.1254], ["W", 0.9322, 0.3584, 0.0575], ["Se", 0.5987, 0.0238, 0.9901], ["Se", 0.5994, 0.0271, 0.1233], ["O", 0.7769, 0.5035, 0.8099], ["La", 0.8045, 0.1852, 0.7013], ["O", 0.6749, 0.4677, 0.5221], ["O", 0.4724, 0.1875, 0.5906], ["La", 0.9865, 0.2891, 0.5027], ["La", 0.3961, 0.3315, 0.561], ["O", 0.5425, 0.743, 0.6121], ["La", 0.8676, 0.5413, 0.7202], ["Ti", 0.0641, 0.8907, 0.2866], ["O", 0.2477, 0.9763, 0.2924], ["O", 0.5307, 0.8817, 0.4985], ["O", 0.319, 0.4498, 0.7557], ["O", 0.0836, 0.3328, 0.405], ["O", 0.9366, 0.2697, 0.5977], ["La", 0.2876, 0.3138, 0.4336], ["La", 0.7058, 0.2904, 0.8479], ["O", 0.1776, 0.2562, 0.5159], ["O", 0.6716, 0.5507, 0.411], ["O", 0.9492, 0.3096, 0.3017], ["O", 0.0162, 0.7656, 0.2368], ["O", 0.6779, 0.6392, 0.7265], ["La", 0.7075, 0.9534, 0.5636], ["O", 0.237, 0.9036, 0.461], ["O", 0.7587, 0.656, 0.3137], ["La", 0.6646, 0.3178, 0.4446], ["La", 0.6347, 0.6092, 0.8191], ["La", 0.1717, 0.8868, 0.7577], ["O", 0.9238, 0.7172, 0.4493], ["La", 0.7575, 0.6635, 0.6068], ["O", 0.4423, 0.6738, 0.8405], ["La", 0.423, 0.0167, 0.526], ["O", 0.5696, 0.8604, 0.2167], ["Ti", 0.8423, 0.7179, 0.3841], ["O", 0.3655, 0.8339, 0.7647], ["O", 0.0216, 0.9792, 0.7784], ["O", 0.1506, 0.1883, 0.8592], ["La", 0.5728, 0.9289, 0.8093], ["O", 0.5663, 0.4638, 0.6253], ["O", 0.6724, 0.1881, 0.5126], ["La", 0.9483, 0.1044, 0.359], ["O", 0.9157, 0.4299, 0.4546], ["La", 0.3324, 0.109, 0.8639], ["O", 0.1301, 0.0886, 0.4049], ["O", 0.8551, 0.9023, 0.622], ["O", 0.6362, 0.0704, 0.6246], ["O", 0.4686, 0.5148, 0.491], ["O", 0.7129, 0.3866, 0.2557], ["La", 0.0212, 0.9488, 0.481], ["O", 0.8151, 0.8579, 0.394], ["O", 0.4631, 0.9598, 0.3563], ["O", 0.9411, 0.4174, 0.8825], ["O", 0.2737, 0.2388, 0.6632], ["O", 0.198, 0.6328, 0.2713], ["O", 0.2955, 0.957, 0.6754], ["La", 0.453, 0.8674, 0.6671], ["Ti", 0.9383, 0.3809, 0.3879], ["La", 0.23, 0.5941, 0.7707], ["O", 0.3356, 0.6673, 0.4261], ["O", 0.0746, 0.5596, 0.3692], ["O", 0.3658, 0.4002, 0.3468], ["O", 0.7292, 0.7419, 0.521], ["La", 0.4455, 0.1935, 0.6842], ["O", 0.7441, 0.1663, 0.7931], ["La", 0.3181, 0.0428, 0.3844], ["La", 0.5542, 0.8544, 0.4042], ["O", 0.5266, 0.0777, 0.2357], ["La", 0.1214, 0.8176, 0.6158], ["O", 0.9075, 0.0555, 0.514], ["O", 0.0139, 0.7779, 0.3467], ["La", 0.1025, 0.4922, 0.6248], ["O", 0.4898, 0.7268, 0.3212], ["O", 0.6917, 0.3165, 0.6875], ["La", 0.3776, 0.6541, 0.5342], ["O", 0.1247, 0.9805, 0.5648], ["La", 0.5763, 0.439, 0.3231], ["O", 0.4185, 0.2091, 0.4675], ["La", 0.1729, 0.2192, 0.7526], ["La", 0.439, 0.5396, 0.6742], ["La", 0.718, 0.3145, 0.5908], ["O", 0.9142, 0.571, 0.6158], ["La", 0.9738, 0.6453, 0.8662], ["La", 0.3783, 0.8468, 0.2725], ["La", 0.2708, 0.5447, 0.3449], ["O", 0.2978, 0.4665, 0.599], ["O", 0.9807, 0.1303, 0.6972], ["O", 0.806, 0.4117, 0.3547], ["La", 0.0549, 0.1245, 0.6094], ["O", 0.5306, 0.2376, 0.3612], ["O", 0.9886, 0.7817, 0.6945], ["O", 0.8224, 0.7133, 0.8808], ["O", 0.651, 0.9416, 0.7224], ["O", 0.7286, 0.9993, 0.3206], ["O", 0.741, 0.8539, 0.815], ["O", 0.9976, 0.4311, 0.7103], ["O", 0.0617, 0.6589, 0.7846], ["O", 0.8042, 0.1941, 0.3978], ["O", 0.9642, 0.9782, 0.2847], ["O", 0.1347, 0.5355, 0.5265], ["O", 0.5123, 0.0799, 0.8644], ["La", 0.6776, 0.178, 0.3135], ["La", 0.831, 0.883, 0.7203], ["La", 0.9672, 0.572, 0.2874], ["O", 0.3285, 0.1363, 0.7733], ["O", 0.309, 0.8093, 0.5799], ["La", 0.9426, 0.9446, 0.8618], ["Ti", 0.651, 0.5867, 0.4831], ["O", 0.2865, 0.6343, 0.6834], ["O", 0.5142, 0.3583, 0.8689], ["O", 0.1252, 0.8909, 0.8624], ["La", 0.711, 0.8234, 0.278], ["La", 0.1158, 0.6644, 0.4544], ["H", 0.4721, 0.1184, 0.2281], ["H", 0.0094, 0.3256, 0.272], ["H", 0.688, 0.3592, 0.219], ["H", 0.6002, 0.9546, 0.21], ["H", 0.4195, 0.6635, 0.8781], ["H", 0.9872, 0.3662, 0.8862], ["H", 0.5266, 0.393, 0.905], ["H", 0.1865, 0.271, 0.8794]]}, "definitions": "The barrier for holes is the channel's valence edge less the insulator's, and that for electrons is the insulator's conduction edge less the channel's. By our own rule, the glass's valence edge passes over one filled level for every 20 anions, which in oxides usually puts it 0.2 to 0.7 eV under the highest, and with nitrogen can put it further. Its conduction edge passes over up to as many empty levels that are spread over fewer than ten atoms.", "run_times": ["r²SCAN and HSE06 on the channel in our DFT code, 2 runs (3 to 12 atoms): 24 to 45 s each on 16 vCPUs (AMD EPYC, Intel Xeon).", "melt, quench and vibrations of the glass with PET-MAD, 6 runs (92 atoms): 1,781 to 1,910 s each on 4 vCPUs (AMD EPYC).", "r²SCAN relaxation of the glass in our DFT code, 6 runs (92 atoms): 167 to 620 s each on 16 vCPUs (AMD EPYC).", "levels of the glass in our DFT code, once with HSE06 and twice with dielectric-dependent PBE0, 6 runs (92 atoms): 241 to 458 s each on 16 vCPUs (AMD EPYC, Intel Xeon).", "melt and quench of the film with PET-MAD, 16 runs (119 atoms): 1,855 to 2,255 s each on 4 vCPUs (AMD EPYC).", "relaxation of the sheet on the film with PET-MAD and D3, 16 runs (155 atoms): 254 to 680 s each on 4 vCPUs (AMD EPYC).", "r²SCAN+rVV10 relaxation of the stack in our DFT code, 15 runs (155 atoms): 105 to 240 s each on 16 vCPUs (AMD EPYC, Intel Xeon).", "r²SCAN+rVV10 relaxation of the stack in our DFT code, with no result as it stopped with an error, 2 runs: 330 to 452 s each on 16 vCPUs (AMD EPYC)."]}